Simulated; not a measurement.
{"material": "amorphous Si₃N₄ on AlGaAs₂", "family": "amorphous insulators on silicon, germanium and other cubic channels", "design": {"channel": "AlGaAs2", "host": "Si", "guest": null, "share": 0.1, "nitrogen": 1}, "what": "one periodic stack of amorphous Si₃N₄ and AlGaAs₂(001), with two interfaces", "formula": "Al24Ga24As40N108Si75", "method": "A stack is periodic, with two abrupt interfaces on AlGaAs₂(001), and has no native oxide, interlayer, hydrogen or fixed charge. Both of the channel's faces end in Al and Ga. The insulator has just enough extra anions to take the electrons of the faces' cut bonds. The channel is an unstrained, ordered cell of eight atoms, and not a random alloy. The insulator was melted and quenched between the faces by the learned potential PET-MAD, with every mass set to 25 u, under restraints that keep the channel whole, its back bonds free of anions, the anions apart and the film unpolarised. Then r²SCAN relaxed it for up to about eight steps at one k-point, with the channel's inner planes held, and lined up the two sides by the potentials at their atoms. The insulator's edges are medians over 4 cells of the glass alone, which PET-MAD quenched and r²SCAN relaxed. They are from PBE0 with 1/ε∞ of exact exchange, in one snapshot of PET-MAD's zero-point and 300 K vibrations. The channel's edges are HSE06's at r²SCAN's lattice, with the valence edge raised as spin–orbit coupling raises r²SCAN's. The code is our DFT code, but for the channel's lattice and spin–orbit shift and the glass's ε∞, which are VASP's.", "check_against_measurements": {"summary": "This method failed its check, against internal photoemission from one group on 12 channels and photoemission from seven groups on silicon. Between channels, a change in the insulator's conduction edge over the channel's valence edge was 0.68 eV off (root mean square), where 0.5 was allowed and predicting no change gives 0.70. A change of insulator was 0.69 eV off for electrons, against 0.64, and 0.87 for holes, against 0.92. Without silica, both were about twice as far off as predicting no change. Against internal photoemission, the conduction edges of insulators other than silica lay 0.5 eV too low on silicon, on average, and 0.5 eV too high on germanium. Barriers for holes were 0.7 eV too high on average, and Al₂O₃'s and HfO₂'s on silicon 0.9 to 2.3 eV too high. Nine of the alloy channels weren't compared, SiGe among them. The channel's gap, which the barrier for electrons subtracts, is unchecked, as are the density, the permittivity and the bonds.", "properties": {}}, "caveats": ["The potential feels no long-range field, and it sets where the ions near the interface end up, and so the interface's dipole. Melting eight pairs again in r²SCAN moved their mean barriers by up to 0.7 eV, and the standard errors leave that out.", "A stack has a gap if r²SCAN gives it over 0.3 eV at its one k-point. The others are averaged in, and the mean is unsound if they are the majority.", "By our own rule, a cell is partly crystallised if its cations' strongest Bragg peak is over half a perfect crystal's. Glassy ones have 0.15 to 0.4 of it, and some lie between.", "The hybrid's gaps of these glasses can miss those of real films by about 2 eV either way. Silica's is 9.9 eV against a measured 8.9 (Afanas'ev and Stesmans, 2000)."], "this_stack": {"electron_barrier_ev": null, "hole_barrier_ev": null, "r2scan_gap_at_one_k_point_ev": 0.01}, "mean_of_all_stacks": {"electron_barrier_ev": null, "hole_barrier_ev": null, "percent_with_a_gap": 30.0}, "partly_crystallised": false, "strongest_bragg_peak_of_the_cations": 0.139, "mean_atom_of_the_channel_faces": {"bonds_to_insulator_anions": 1.688, "bonds_to_insulator_cations": 0.25, "bonds_along_the_face": 0.125, "share_with_under_four_bonds": 0.25}, "largest_force_left_ev_angstrom": 0.165, "quench_ps": 13.8, "structure_from_learned_potential": {"lattice_angstrom": [[11.347, 0.0, 0.0], [0.0, 11.347, 0.0], [0.0, 0.0, 33.628]], "sites_fractional": [["Al", 0.9314, 0.9942, 0.4481], ["Ga", 0.2733, 0.2763, 0.4091], ["Al", 0.9406, 0.48, 0.4266], ["Ga", 0.2434, 0.7884, 0.427], ["Al", 0.4689, 0.9983, 0.415], ["Ga", 0.733, 0.2362, 0.4], ["Al", 0.4965, 0.4807, 0.4272], ["Ga", 0.8102, 0.8137, 0.4145], ["As", 0.1078, 0.3847, 0.3828], ["As", 0.3756, 0.1309, 0.3686], ["As", 0.1061, 0.8838, 0.381], ["As", 0.3739, 0.6318, 0.3886], ["As", 0.6166, 0.3886, 0.3716], ["As", 0.8871, 0.1082, 0.3812], ["As", 0.6206, 0.8747, 0.3803], ["As", 0.8703, 0.6274, 0.3791], ["Al", 0.0025, 0.2482, 0.3385], ["Ga", 0.2398, 0.9912, 0.3369], ["Al", 0.0041, 0.7487, 0.338], ["Ga", 0.2479, 0.5088, 0.3421], ["Al", 0.5036, 0.254, 0.3324], ["Ga", 0.7469, 0.9961, 0.3372], ["Al", 0.4969, 0.7448, 0.3399], ["Ga", 0.7525, 0.5071, 0.335], ["As", 0.1246, 0.125, 0.2953], ["As", 0.3754, 0.375, 0.2953], ["As", 0.1246, 0.625, 0.2953], ["As", 0.3754, 0.875, 0.2953], ["As", 0.6246, 0.125, 0.2953], ["As", 0.8754, 0.375, 0.2953], ["As", 0.6246, 0.625, 0.2953], ["As", 0.8754, 0.875, 0.2953], ["Al", 0.0, 0.0, 0.2531], ["Ga", 0.25, 0.25, 0.2531], ["Al", 0.0, 0.5, 0.2531], ["Ga", 0.25, 0.75, 0.2531], ["Al", 0.5, 0.0, 0.2531], ["Ga", 0.75, 0.25, 0.2531], ["Al", 0.5, 0.5, 0.2531], ["Ga", 0.75, 0.75, 0.2531], ["As", 0.1246, 0.375, 0.2109], ["As", 0.3754, 0.125, 0.2109], ["As", 0.1246, 0.875, 0.2109], ["As", 0.3754, 0.625, 0.2109], ["As", 0.6246, 0.375, 0.2109], ["As", 0.8754, 0.125, 0.2109], ["As", 0.6246, 0.875, 0.2109], ["As", 0.8754, 0.625, 0.2109], ["Al", 0.0, 0.25, 0.1687], ["Ga", 0.25, 0.0, 0.1687], ["Al", 0.0, 0.75, 0.1687], ["Ga", 0.25, 0.5, 0.1687], ["Al", 0.5, 0.25, 0.1687], ["Ga", 0.75, 0.0, 0.1687], ["Al", 0.5, 0.75, 0.1687], ["Ga", 0.75, 0.5, 0.1687], ["As", 0.1246, 0.125, 0.1265], ["As", 0.3754, 0.375, 0.1265], ["As", 0.1246, 0.625, 0.1265], ["As", 0.3754, 0.875, 0.1265], ["As", 0.6246, 0.125, 0.1265], ["As", 0.8754, 0.375, 0.1265], ["As", 0.6246, 0.625, 0.1265], ["As", 0.8754, 0.875, 0.1265], ["Al", 0.9976, 0.0005, 0.0857], ["Ga", 0.2611, 0.243, 0.0848], ["Al", 0.9968, 0.5013, 0.0846], ["Ga", 0.2569, 0.7509, 0.0839], ["Al", 0.4973, 0.0002, 0.0823], ["Ga", 0.7473, 0.2555, 0.0814], ["Al", 0.5, 0.5007, 0.0791], ["Ga", 0.7464, 0.754, 0.0873], ["As", 0.1362, 0.3744, 0.0478], ["As", 0.377, 0.1217, 0.0376], ["As", 0.1169, 0.8675, 0.048], ["As", 0.3921, 0.6421, 0.0334], ["As", 0.6227, 0.375, 0.0304], ["As", 0.8872, 0.1367, 0.0409], ["As", 0.6232, 0.8655, 0.0409], ["As", 0.8663, 0.6351, 0.046], ["Al", 0.0451, 0.2444, 0.999], ["Ga", 0.2116, 0.006, 0.0039], ["Al", 0.0092, 0.7347, 0.0017], ["Ga", 0.2173, 0.5406, 0.0108], ["Al", 0.4936, 0.2395, 0.986], ["Ga", 0.7566, 0.0017, 0.0099], ["Al", 0.5401, 0.7541, 0.9793], ["Ga", 0.7457, 0.5352, 0.995], ["Si", 0.1106, 0.0229, 0.6656], ["N", 0.7355, 0.9686, 0.954], ["N", 0.5804, 0.3522, 0.8235], ["N", 0.1651, 0.1682, 0.538], ["N", 0.0922, 0.6036, 0.9833], ["Si", 0.4824, 0.2392, 0.815], ["N", 0.2718, 0.1771, 0.4555], ["N", 0.9147, 0.7687, 0.592], ["N", 0.3974, 0.3084, 0.9436], ["Si", 0.8952, 0.0918, 0.7902], ["Si", 0.2056, 0.6968, 0.7354], ["Si", 0.7204, 0.9822, 0.6198], ["N", 0.3027, 0.5109, 0.6592], ["Si", 0.8539, 0.0817, 0.7027], ["N", 0.8806, 0.6809, 0.6569], ["N", 0.6721, 0.5545, 0.679], ["Si", 0.6397, 0.1152, 0.7599], ["N", 0.3328, 0.9304, 0.4409], ["N", 0.1872, 0.6282, 0.8513], ["N", 0.9888, 0.5568, 0.4716], ["N", 0.3078, 0.006, 0.5103], ["N", 0.121, 0.5877, 0.7112], ["N", 0.6953, 0.8421, 0.6333], ["Si", 0.5421, 0.8551, 0.6209], ["N", 0.9685, 0.6204, 0.8435], ["Si", 0.0967, 0.8751, 0.935], ["Si", 0.8121, 0.5811, 0.6872], ["Si", 0.5965, 0.6972, 0.8211], ["Si", 0.6049, 0.3633, 0.623], ["Si", 0.0738, 0.0483, 0.5218], ["N", 0.5542, 0.5768, 0.7941], ["Si", 0.792, 0.6546, 0.9244], ["N", 0.2705, 0.7299, 0.6911], ["N", 0.3343, 0.6628, 0.7672], ["N", 0.8043, 0.0202, 0.4836], ["Si", 0.8464, 0.8779, 0.9404], ["N", 0.9056, 0.2391, 0.8032], ["N", 0.0466, 0.8654, 0.8331], ["N", 0.02, 0.0268, 0.7722], ["Si", 0.9038, 0.4585, 0.5014], ["Si", 0.6064, 0.0974, 0.8579], ["N", 0.2274, 0.8911, 0.9603], ["Si", 0.0693, 0.7329, 0.8575], ["N", 0.1191, 0.359, 0.6854], ["N", 0.7111, 0.2086, 0.8719], ["N", 0.052, 0.4776, 0.9066], ["Si", 0.0262, 0.8754, 0.7809], ["N", 0.3563, 0.1035, 0.5875], ["Si", 0.0325, 0.4623, 0.7091], ["N", 0.9923, 0.3599, 0.9661], ["Si", 0.0278, 0.0025, 0.8566], ["Si", 0.0418, 0.2553, 0.5387], ["N", 0.7922, 0.0679, 0.6571], ["Si", 0.4056, 0.4422, 0.9213], ["N", 0.6647, 0.2196, 0.4496], ["Si", 0.402, 0.7958, 0.7753], ["Si", 0.3571, 0.46, 0.6128], ["Si", 0.9107, 0.1025, 0.6245], ["N", 0.9357, 0.5123, 0.5998], ["N", 0.0736, 0.0017, 0.9053], ["N", 0.8366, 0.0145, 0.5832], ["N", 0.6228, 0.4967, 0.46], ["N", 0.5502, 0.1467, 0.7264], ["Si", 0.4243, 0.1761, 0.9176], ["N", 0.9024, 0.835, 0.7595], ["Si", 0.9821, 0.6486, 0.6184], ["N", 0.0917, 0.3828, 0.8324], ["Si", 0.5747, 0.246, 0.5416], ["N", 0.4964, 0.8162, 0.813], ["Si", 0.1706, 0.1135, 0.927], ["N", 0.751, 0.3926, 0.6084], ["Si", 0.8287, 0.4708, 0.7604], ["Si", 0.2865, 0.2323, 0.755], ["N", 0.5055, 0.744, 0.5898], ["N", 0.4264, 0.2244, 0.5209], ["N", 0.292, 0.7509, 0.5547], ["N", 0.2892, 0.5133, 0.5735], ["N", 0.3661, 0.2799, 0.7925], ["N", 0.1204, 0.754, 0.9057], ["N", 0.5854, 0.1122, 0.8069], ["Si", 0.6943, 0.3574, 0.4693], ["N", 0.7876, 0.5235, 0.5275], ["N", 0.3359, 0.5673, 0.9179], ["N", 0.4862, 0.8862, 0.9518], ["N", 0.4703, 0.4821, 0.7237], ["N", 0.0728, 0.9148, 0.5468], ["N", 0.0836, 0.0202, 0.4711], ["Si", 0.605, 0.4482, 0.7049], ["Si", 0.0258, 0.3327, 0.7887], ["N", 0.0149, 0.9872, 0.6269], ["N", 0.35, 0.8177, 0.8893], ["N", 0.162, 0.2531, 0.9056], ["Si", 0.0834, 0.6413, 0.4938], ["N", 0.1579, 0.8286, 0.7589], ["Si", 0.2082, 0.6311, 0.5754], ["N", 0.9537, 0.2529, 0.6285], ["N", 0.7466, 0.7115, 0.8135], ["N", 0.8678, 0.5736, 0.9573], ["N", 0.5779, 0.3284, 0.6723], ["N", 0.5331, 0.0251, 0.4644], ["Si", 0.8247, 0.7221, 0.77], ["Si", 0.3821, 0.2585, 0.4746], ["N", 0.6409, 0.6433, 0.9501], ["Si", 0.6455, 0.4492, 0.7936], ["N", 0.3103, 0.3224, 0.628], ["N", 0.1319, 0.1282, 0.9758], ["Si", 0.8108, 0.0793, 0.5322], ["Si", 0.8546, 0.1999, 0.8535], ["N", 0.972, 0.4277, 0.7548], ["Si", 0.4972, 0.1151, 0.609], ["N", 0.6945, 0.4051, 0.7471], ["Si", 0.2442, 0.949, 0.7403], ["N", 0.4802, 0.8108, 0.5033], ["Si", 0.4877, 0.8326, 0.8678], ["N", 0.7136, 0.6281, 0.5951], ["N", 0.4344, 0.1352, 0.6542], ["Si", 0.7974, 0.5139, 0.5784], ["Si", 0.6629, 0.0903, 0.4776], ["Si", 0.3072, 0.1754, 0.6296], ["N", 0.5122, 0.4794, 0.6093], ["N", 0.546, 0.4439, 0.8998], ["N", 0.6691, 0.1319, 0.5276], ["Si", 0.6005, 0.3221, 0.8724], ["N", 0.5432, 0.1298, 0.9463], ["N", 0.1716, 0.1484, 0.6477], ["Si", 0.2359, 0.0345, 0.4647], ["Si", 0.4287, 0.9333, 0.4869], ["Si", 0.0801, 0.5165, 0.8581], ["N", 0.393, 0.3644, 0.441], ["N", 0.1321, 0.6561, 0.6228], ["N", 0.8251, 0.7845, 0.9048], ["N", 0.7894, 0.084, 0.7489], ["Si", 0.4805, 0.2232, 0.6919], ["Si", 0.3443, 0.8563, 0.6858], ["N", 0.3389, 0.2766, 0.709], ["N", 0.5589, 0.6979, 0.8709], ["Si", 0.6296, 0.5156, 0.5114], ["N", 0.5654, 0.2424, 0.5924], ["Si", 0.3147, 0.129, 0.5409], ["N", 0.2592, 0.0757, 0.7642], ["N", 0.3191, 0.0675, 0.9181], ["N", 0.4491, 0.8738, 0.656], ["N", 0.9728, 0.8615, 0.9663], ["N", 0.7884, 0.4796, 0.8099], ["Si", 0.8875, 0.3973, 0.6316], ["Si", 0.4408, 0.5575, 0.7618], ["Si", 0.0319, 0.3313, 0.9191], ["N", 0.8804, 0.0498, 0.8408], ["Si", 0.0971, 0.2501, 0.8597], ["N", 0.572, 0.9665, 0.882], ["Si", 0.2057, 0.6196, 0.6664], ["N", 0.9972, 0.1135, 0.6922], ["Si", 0.9721, 0.9035, 0.5864], ["Si", 0.5664, 0.6068, 0.5878], ["N", 0.1642, 0.7562, 0.4775], ["Si", 0.606, 0.5856, 0.9014], ["N", 0.5323, 0.5964, 0.537], ["Si", 0.8195, 0.5949, 0.8412], ["N", 0.1333, 0.2529, 0.7656], ["N", 0.6322, 0.3614, 0.5173], ["Si", 0.2718, 0.3714, 0.6755], ["N", 0.4896, 0.2059, 0.87], ["Si", 0.0055, 0.5128, 0.9552], ["Si", 0.5901, 0.9879, 0.9359], ["N", 0.5832, 0.9973, 0.6013], ["Si", 0.1328, 0.1163, 0.7865], ["N", 0.1193, 0.1178, 0.837], ["N", 0.0053, 0.385, 0.5276], ["Si", 0.3457, 0.9157, 0.9308], ["N", 0.9519, 0.1363, 0.5329], ["N", 0.9552, 0.2559, 0.8835], ["N", 0.7489, 0.5656, 0.8848], ["N", 0.0922, 0.6658, 0.5425], ["Si", 0.2595, 0.6811, 0.8943], ["Si", 0.7869, 0.7343, 0.6208], ["N", 0.8295, 0.6094, 0.7386], ["Si", 0.0625, 0.2355, 0.6655], ["N", 0.2175, 0.9528, 0.69], ["Si", 0.4445, 0.7324, 0.5424], ["Si", 0.171, 0.7995, 0.5292], ["N", 0.906, 0.4555, 0.6796], ["N", 0.8422, 0.3877, 0.4597], ["N", 0.3839, 0.8867, 0.7376]]}, "structure_after_r2scan": {"lattice_angstrom": [[11.347, 0.0, 0.0], [0.0, 11.347, 0.0], [0.0, 0.0, 33.628]], "sites_fractional": [["Al", 0.9299, 0.9955, 0.4499], ["Ga", 0.2715, 0.2775, 0.4105], ["Al", 0.9401, 0.4764, 0.4281], ["Ga", 0.2445, 0.7863, 0.4295], ["Al", 0.4685, 0.9984, 0.4164], ["Ga", 0.7375, 0.2361, 0.402], ["Al", 0.4969, 0.4784, 0.4284], ["Ga", 0.8137, 0.8129, 0.415], ["As", 0.1067, 0.3851, 0.3841], ["As", 0.3754, 0.1324, 0.3703], ["As", 0.1147, 0.8759, 0.3796], ["As", 0.3734, 0.6318, 0.3894], ["As", 0.6193, 0.387, 0.3728], ["As", 0.8891, 0.1076, 0.3821], ["As", 0.6207, 0.8766, 0.3816], ["As", 0.8696, 0.6253, 0.3805], ["Al", 0.0024, 0.2496, 0.3389], ["Ga", 0.2425, 0.9953, 0.3368], ["Al", 0.9996, 0.746, 0.3378], ["Ga", 0.2476, 0.5083, 0.3423], ["Al", 0.5041, 0.2538, 0.3331], ["Ga", 0.7466, 0.9971, 0.3378], ["Al", 0.4976, 0.7465, 0.3405], ["Ga", 0.7527, 0.5071, 0.3352], ["As", 0.1246, 0.125, 0.2953], ["As", 0.3754, 0.375, 0.2953], ["As", 0.1246, 0.625, 0.2953], ["As", 0.3754, 0.875, 0.2953], ["As", 0.6246, 0.125, 0.2953], ["As", 0.8754, 0.375, 0.2953], ["As", 0.6246, 0.625, 0.2953], ["As", 0.8754, 0.875, 0.2953], ["Al", 0.0, 0.0, 0.2531], ["Ga", 0.25, 0.25, 0.2531], ["Al", 0.0, 0.5, 0.2531], ["Ga", 0.25, 0.75, 0.2531], ["Al", 0.5, 0.0, 0.2531], ["Ga", 0.75, 0.25, 0.2531], ["Al", 0.5, 0.5, 0.2531], ["Ga", 0.75, 0.75, 0.2531], ["As", 0.1246, 0.375, 0.2109], ["As", 0.3754, 0.125, 0.2109], ["As", 0.1246, 0.875, 0.2109], ["As", 0.3754, 0.625, 0.2109], ["As", 0.6246, 0.375, 0.2109], ["As", 0.8754, 0.125, 0.2109], ["As", 0.6246, 0.875, 0.2109], ["As", 0.8754, 0.625, 0.2109], ["Al", 0.0, 0.25, 0.1687], ["Ga", 0.25, 0.0, 0.1687], ["Al", 0.0, 0.75, 0.1687], ["Ga", 0.25, 0.5, 0.1687], ["Al", 0.5, 0.25, 0.1687], ["Ga", 0.75, 0.0, 0.1687], ["Al", 0.5, 0.75, 0.1687], ["Ga", 0.75, 0.5, 0.1687], ["As", 0.1246, 0.125, 0.1265], ["As", 0.3754, 0.375, 0.1265], ["As", 0.1246, 0.625, 0.1265], ["As", 0.3754, 0.875, 0.1265], ["As", 0.6246, 0.125, 0.1265], ["As", 0.8754, 0.375, 0.1265], ["As", 0.6246, 0.625, 0.1265], ["As", 0.8754, 0.875, 0.1265], ["Al", 0.9977, 0.9999, 0.0861], ["Ga", 0.262, 0.2412, 0.0854], ["Al", 0.9984, 0.4994, 0.0847], ["Ga", 0.2579, 0.7492, 0.0845], ["Al", 0.4984, 0.9991, 0.0826], ["Ga", 0.7473, 0.2547, 0.0819], ["Al", 0.5009, 0.4998, 0.0792], ["Ga", 0.747, 0.7533, 0.0879], ["As", 0.138, 0.3726, 0.0481], ["As", 0.3766, 0.1189, 0.0379], ["As", 0.1157, 0.8641, 0.049], ["As", 0.3926, 0.6419, 0.0338], ["As", 0.6231, 0.3731, 0.0307], ["As", 0.8879, 0.1361, 0.0414], ["As", 0.6229, 0.8626, 0.0416], ["As", 0.8661, 0.6324, 0.047], ["Al", 0.0441, 0.2419, 0.0001], ["Ga", 0.2114, 0.0032, 0.0055], ["Al", 0.0081, 0.732, 0.0025], ["Ga", 0.2202, 0.5375, 0.0104], ["Al", 0.4935, 0.2362, 0.9876], ["Ga", 0.7568, 0.9993, 0.0111], ["Al", 0.5401, 0.7516, 0.9806], ["Ga", 0.7434, 0.5351, 0.9958], ["Si", 0.1082, 0.0189, 0.6669], ["N", 0.7346, 0.9658, 0.9555], ["N", 0.5771, 0.3502, 0.8255], ["N", 0.1625, 0.1664, 0.5395], ["N", 0.0905, 0.6003, 0.9855], ["Si", 0.4801, 0.2359, 0.8167], ["N", 0.2701, 0.1767, 0.457], ["N", 0.9116, 0.767, 0.5938], ["N", 0.3976, 0.3058, 0.9459], ["Si", 0.8919, 0.0885, 0.7921], ["Si", 0.2044, 0.6944, 0.7371], ["Si", 0.7187, 0.9796, 0.6211], ["N", 0.2991, 0.5062, 0.6615], ["Si", 0.8517, 0.0761, 0.7044], ["N", 0.8785, 0.6783, 0.6586], ["N", 0.6688, 0.5538, 0.682], ["Si", 0.6367, 0.1116, 0.7618], ["N", 0.3324, 0.9292, 0.4424], ["N", 0.1856, 0.625, 0.8532], ["N", 0.9881, 0.5535, 0.4732], ["N", 0.3047, 0.0039, 0.5117], ["N", 0.1192, 0.5842, 0.7132], ["N", 0.6927, 0.8401, 0.6357], ["Si", 0.5405, 0.8541, 0.6225], ["N", 0.967, 0.6169, 0.8453], ["Si", 0.0961, 0.8726, 0.9365], ["Si", 0.8114, 0.5781, 0.6887], ["Si", 0.5952, 0.6946, 0.8229], ["Si", 0.6016, 0.3595, 0.6244], ["Si", 0.0725, 0.0451, 0.5233], ["N", 0.5517, 0.5734, 0.7967], ["Si", 0.7925, 0.6522, 0.9253], ["N", 0.2702, 0.7254, 0.6928], ["N", 0.3322, 0.6614, 0.7695], ["N", 0.8022, 0.0198, 0.4848], ["Si", 0.8467, 0.877, 0.9414], ["N", 0.9047, 0.236, 0.8053], ["N", 0.044, 0.8621, 0.8349], ["N", 0.0169, 0.0239, 0.7745], ["Si", 0.9004, 0.4574, 0.503], ["Si", 0.6057, 0.0947, 0.8598], ["N", 0.2266, 0.8875, 0.9622], ["Si", 0.0675, 0.7296, 0.859], ["N", 0.1159, 0.3548, 0.6875], ["N", 0.71, 0.2064, 0.874], ["N", 0.0516, 0.4753, 0.9082], ["Si", 0.0238, 0.8732, 0.7825], ["N", 0.3535, 0.1, 0.5887], ["Si", 0.0297, 0.4591, 0.7106], ["N", 0.9914, 0.3584, 0.9677], ["Si", 0.0253, 0.9993, 0.8583], ["Si", 0.039, 0.2532, 0.538], ["N", 0.7907, 0.0644, 0.6584], ["Si", 0.4045, 0.4395, 0.9232], ["N", 0.6635, 0.2182, 0.451], ["Si", 0.4005, 0.7949, 0.777], ["Si", 0.3545, 0.4567, 0.6152], ["Si", 0.9093, 0.0989, 0.6257], ["N", 0.9324, 0.5101, 0.6021], ["N", 0.0723, 0.9992, 0.9073], ["N", 0.8344, 0.012, 0.5847], ["N", 0.6209, 0.4955, 0.4618], ["N", 0.5464, 0.1431, 0.7285], ["Si", 0.423, 0.1733, 0.9195], ["N", 0.8994, 0.8325, 0.7615], ["Si", 0.9799, 0.6466, 0.6195], ["N", 0.0889, 0.3795, 0.8341], ["Si", 0.5721, 0.244, 0.5427], ["N", 0.4954, 0.8135, 0.8149], ["Si", 0.1695, 0.1111, 0.9287], ["N", 0.7477, 0.3903, 0.6106], ["Si", 0.8254, 0.4665, 0.7619], ["Si", 0.2841, 0.2279, 0.7569], ["N", 0.5014, 0.7417, 0.5923], ["N", 0.4242, 0.222, 0.5224], ["N", 0.29, 0.7475, 0.5568], ["N", 0.2848, 0.51, 0.5761], ["N", 0.362, 0.2752, 0.795], ["N", 0.1206, 0.7522, 0.907], ["N", 0.5829, 0.1098, 0.809], ["Si", 0.6916, 0.3559, 0.4705], ["N", 0.784, 0.5225, 0.5294], ["N", 0.3334, 0.5645, 0.9202], ["N", 0.4849, 0.8849, 0.9546], ["N", 0.4679, 0.4782, 0.7262], ["N", 0.0719, 0.9118, 0.5482], ["N", 0.0822, 0.018, 0.4726], ["Si", 0.601, 0.444, 0.7067], ["Si", 0.0234, 0.3297, 0.7902], ["N", 0.013, 0.9833, 0.6281], ["N", 0.3507, 0.8138, 0.8915], ["N", 0.1608, 0.2505, 0.9073], ["Si", 0.0794, 0.6406, 0.4955], ["N", 0.1555, 0.8253, 0.7611], ["Si", 0.2051, 0.6299, 0.5775], ["N", 0.9496, 0.2494, 0.6309], ["N", 0.7452, 0.7083, 0.8152], ["N", 0.8674, 0.5724, 0.9585], ["N", 0.5749, 0.3255, 0.674], ["N", 0.5308, 0.0239, 0.4661], ["Si", 0.8221, 0.7193, 0.7713], ["Si", 0.3805, 0.2582, 0.4759], ["N", 0.6402, 0.64, 0.9517], ["Si", 0.6426, 0.4457, 0.7952], ["N", 0.3074, 0.3186, 0.6298], ["N", 0.132, 0.1263, 0.9776], ["Si", 0.8082, 0.0768, 0.5331], ["Si", 0.8533, 0.1979, 0.8554], ["N", 0.9694, 0.4252, 0.7564], ["Si", 0.4944, 0.1128, 0.6098], ["N", 0.6913, 0.4017, 0.7488], ["Si", 0.2417, 0.9455, 0.7422], ["N", 0.4783, 0.8119, 0.5064], ["Si", 0.4875, 0.8298, 0.8694], ["N", 0.7103, 0.6254, 0.5977], ["N", 0.4322, 0.1321, 0.6554], ["Si", 0.7945, 0.5117, 0.5802], ["Si", 0.6608, 0.0891, 0.4789], ["Si", 0.3041, 0.1713, 0.6306], ["N", 0.509, 0.4774, 0.6117], ["N", 0.5447, 0.441, 0.9019], ["N", 0.6671, 0.1303, 0.5291], ["Si", 0.5993, 0.3193, 0.8741], ["N", 0.5421, 0.1268, 0.9485], ["N", 0.1693, 0.1448, 0.6493], ["Si", 0.2346, 0.0338, 0.4658], ["Si", 0.4262, 0.9324, 0.4882], ["Si", 0.0787, 0.5132, 0.8595], ["N", 0.391, 0.3656, 0.4429], ["N", 0.1302, 0.6537, 0.6247], ["N", 0.8254, 0.7822, 0.9063], ["N", 0.7865, 0.08, 0.7512], ["Si", 0.478, 0.2191, 0.6935], ["Si", 0.3404, 0.854, 0.6871], ["N", 0.3367, 0.273, 0.711], ["N", 0.5583, 0.6954, 0.8729], ["Si", 0.6274, 0.5143, 0.5129], ["N", 0.5619, 0.2407, 0.5937], ["Si", 0.3122, 0.1273, 0.5419], ["N", 0.257, 0.0716, 0.7665], ["N", 0.3181, 0.0646, 0.9204], ["N", 0.4453, 0.8754, 0.6571], ["N", 0.9721, 0.8596, 0.968], ["N", 0.7858, 0.4762, 0.8114], ["Si", 0.885, 0.3938, 0.633], ["Si", 0.4402, 0.5579, 0.7633], ["Si", 0.0308, 0.3292, 0.9207], ["N", 0.878, 0.0475, 0.8431], ["Si", 0.0963, 0.2463, 0.8612], ["N", 0.5707, 0.9637, 0.8841], ["Si", 0.2037, 0.6159, 0.6683], ["N", 0.996, 0.1074, 0.6938], ["Si", 0.9697, 0.901, 0.5873], ["Si", 0.5636, 0.6046, 0.5899], ["N", 0.1631, 0.7538, 0.4794], ["Si", 0.6052, 0.5827, 0.9029], ["N", 0.5303, 0.5954, 0.5392], ["Si", 0.8179, 0.5917, 0.8424], ["N", 0.1314, 0.2493, 0.7679], ["N", 0.6295, 0.3601, 0.5189], ["Si", 0.2681, 0.3664, 0.6773], ["N", 0.4884, 0.2032, 0.872], ["Si", 0.0047, 0.5109, 0.9564], ["Si", 0.5886, 0.9853, 0.9377], ["N", 0.5814, 0.9951, 0.6029], ["Si", 0.1302, 0.1125, 0.7885], ["N", 0.1179, 0.1135, 0.8391], ["N", 0.9991, 0.3843, 0.5305], ["Si", 0.3453, 0.9127, 0.9327], ["N", 0.9497, 0.1335, 0.5346], ["N", 0.9546, 0.2523, 0.8856], ["N", 0.7477, 0.5624, 0.8862], ["N", 0.0902, 0.6636, 0.5442], ["Si", 0.2588, 0.6793, 0.8958], ["Si", 0.7845, 0.7325, 0.6226], ["N", 0.8259, 0.6057, 0.7402], ["Si", 0.0596, 0.2314, 0.6672], ["N", 0.2142, 0.9484, 0.6918], ["Si", 0.4418, 0.7303, 0.5444], ["Si", 0.1703, 0.7978, 0.5307], ["N", 0.9023, 0.4518, 0.6814], ["N", 0.84, 0.3869, 0.4611], ["N", 0.381, 0.883, 0.7387]]}, "definitions": "The barrier for holes is the channel's valence edge less the insulator's, and that for electrons is the insulator's conduction edge less the channel's. By our own rule, the glass's valence edge passes over one filled level for every 20 anions, which in oxides usually puts it 0.2 to 0.7 eV under the highest, and with nitrogen can put it further. Its conduction edge passes over up to as many empty levels that are spread over fewer than ten atoms.", "notes_on_the_results": {"why_null": "Most of this design's stacks have no gap, so charge can cross their interfaces and pin the line-up. The mean barriers are left null, as are those of each stack with no gap."}, "run_times": ["r²SCAN and HSE06 on the channel's crystal in our DFT code (8 atoms): 41 s on 16 vCPUs (AMD EPYC).", "melt, quench and vibrations of the glass with PET-MAD, 6 runs (133 atoms): 1,193 to 2,616 s each on 4 vCPUs (AMD EPYC, Intel Xeon).", "r²SCAN relaxation of the glass in our DFT code, 4 runs (133 atoms): 79 to 290 s each on 16 vCPUs (AMD EPYC, Intel Xeon).", "levels of the glass in our DFT code, once with HSE06 and twice with dielectric-dependent PBE0, 4 runs (133 atoms): 159 to 554 s each on 16 vCPUs (AMD EPYC).", "r²SCAN relaxation of the glass in our DFT code, with no result, 2 runs: 426 to 489 s each on 16 vCPUs (AMD EPYC, Intel Xeon).", "melt and quench of the insulator on the channel with PET-MAD, 10 runs (271 atoms): 537 to 2,436 s each on 16 vCPUs (AMD EPYC, Intel Xeon).", "r²SCAN relaxation of the stack in our DFT code, 10 runs (271 atoms): 208 to 810 s each on 16 vCPUs (Intel Xeon)."]}